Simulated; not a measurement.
{"formula": "YZnAsO", "space_group": "P4/nmm", "property": "point defect", "of": {"defect": "Mg on Y's site"}, "method": {"name": "HSE06 supercell at one k-point, with the atoms held where r²SCAN left them after a search in PBEsol, and corrected for its size", "program": "VASP 6.6.1, with our DFT code for the band gap and the permittivities, and pydefect 0.10.1 for the correction", "known_error": "Only two deep acceptors' levels were checked, which were 0.06 and 0.13 eV deeper than measured."}, "notes": ["Charges from +1 to −1 were calculated, in a supercell of 64 atoms whose images lie 11.1 Å apart. There, at one mean-value k-point, away from Γ, VASP relaxed seven defect structures with PBEsol, and then, with r²SCAN, the best at each charge that the defect held. A relaxation stops, often at its first step in the second functional, once it is predicted to gain under 4 meV more in the first or 8 meV in the second, and that gain is counted. One that runs out of steps may have up to 50 meV left. The size correction (after Kumagai and Oba) uses a static permittivity of 18 to 29 by axis.", "Only the nearest neighbours are listed, so longer bonds may be left out.", "A shallow level's depth isn't the hybrid's own, since the model takes its mass and permittivity from the study in r²SCAN.", "The remaining notes are on the crystal's structure and ground state.", "The gap in r²SCAN is typically 20 to 30% too narrow, by our tests."], "caution": "Some of these results are doubtful; see the notes after them.", "structure": {"origin_choice": 2, "cell": {"a": 3.938, "c": 8.88}, "sites": [["Y", "2c", 0.25, 0.25, 0.3783], ["Zn", "2a", 0.75, 0.25, 0], ["As", "2c", 0.25, 0.25, 0.8197], ["O", "2b", 0.75, 0.25, 0.5]], "relaxed_in": "r²SCAN", "starting_structure": "a calculated one from the Materials Project"}, "values": {"host_band_gap_eV": 1.79, "stable_charges": [0, -1], "transition_levels": [{"charges": "0/-1", "above_valence_band_eV": 0.0, "below_conduction_band_eV": 1.79, "kind": "shallow acceptor"}]}, "ground_state": {"method": "r²SCAN", "program": "our DFT code", "energy_above_hull_meV_per_atom": 0, "magnetic_order": "none"}, "notes_on_the_results": {"notes": ["VASP then ran HSE06 on two of the defect's structures and on the perfect cell, with the atoms held. Those are the states that were stable in r²SCAN or might become so, and the hybrid hasn't tested any other charge. The valence-band top is the perfect cell's highest level, moved by r²SCAN's step from its k-point to the true top, and the gap of 1.8 eV is HSE06's by our DFT code.", "As the Fermi level rises through the gap, the defect's charge goes from 0 to −1. (0/−1) is shallow: no deeper state of its hole was found, and a hydrogen-like model with a calculated band mass of 0.39 free-electron masses binds it by under 0.01 eV. No positive state was found to be stable in the gap.", "Counting from the valence-band top, the study from r²SCAN's energies, in the same gap, has (0/−1) shallow, under 0.01 eV from the valence-band top by a hydrogen-like model.", "At a charge of −1, it has 4 O at 2.04 Å, where Y had 4 O at 2.25 Å, and lies 0.6 Å off the site.", "In HSE06 some of the charge is in a band at a charge of 0, so that state is left out.", "These further numbers aren't settled. A state at a charge of 0 isn't counted, since some of the charge is in a band. If it is counted, then by HSE06's own states, at 0 and −1, (0/−1) lies 0.19 eV above the valence-band top. The energy of so spread a hole depends on the cell. At its one k-point, the perfect crystal's highest filled level lies 0.08 eV below the valence-band top, and the hole gains up to 0.12 eV by exchange with itself."]}, "run_times": {"this_property": ["Our DFT code, r²SCAN single point (8 atoms, 64 k-points): 6 s on 4 vCPUs (AMD EPYC).", "Our DFT code, HSE06 single point with band energies (8 atoms, 64 k-points, bands at 1 k-point): 26 s on 16 vCPUs (AMD EPYC).", "Our DFT code, r²SCAN single point with band energies (8 atoms, 128 k-points, bands at 4 k-points): 5 s on 4 vCPUs (AMD EPYC).", "Our DFT code, r²SCAN DFPT Γ-point phonons, permittivity and Born charges with their ground state (8 atoms, 100 k-points, 500-point k-mesh for the density and further k-points of its own for the field's response): 59 s on 16 vCPUs (AMD EPYC).", "pydefect, finite-size charge corrections, 7 runs: 2 to 3 s each on 4 vCPUs, summing to 18 s.", "Its runs, timed or not, include those on the perfect crystal, and the semilocal search for the defect's structures."]}}